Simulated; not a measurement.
{"formula": "Sr4CaSe5", "space_group": "I4/mmm", "property": "orbital make-up of the electronic states", "method": {"name": "r²SCAN+rVV10, with Löwdin's projections of the states", "program": "our DFT code", "known_error": "In our tests on 61 crystals, our DFT code and VASP agreed within 0.05 eV on a centre and 1 point on a share nine times in ten, but another choice of orbitals often changes a share by 10 to 60% of itself, and typically moves a centre by 0.1 eV, or by 0.3 for an early metal's d and 0.7 for a metal's p."}, "notes": ["Our DFT code projects the states on free atoms' orbitals, made orthogonal by Löwdin's method, and our own script averages over energy, so counts and shares are approximate.", "A shell's centre is the mean energy of the middle 80% of its filled states, over all its element's atoms, and its marks are the means around their 10% and 90% points. Its count includes its share of the bonds, so a formally empty shell has one too.", "Energies are from the valence-band top, and states are counted down to −17 eV. A shell may have gaps between its marks, so its centre is a mean and needn't be a level. Weight in a distant band can pull a mark far out, and the centre too.", "The shares of the highest filled and the lowest empty state are means over any states that are degenerate with them. Those within 0.3 eV can differ, since a flatter band nearby can outweigh that state.", "The rest of the states lies in shells that aren't named, such as most elements' outer s, or in no orbital, as between the atoms. Most metals' empty p shells aren't projected on, so their neighbours' counts and shares take in part of that weight.", "The empty d shells of Sr and Ca are projected on for the shares, and not for the counts.", "The d shells of Sr and Ca are wide enough to take in part of the neighbours' states, so their weight in the filled states can be too high.", "These states are calculated without spin–orbit coupling, which would split Se 4p.", "The remaining notes are on the crystal's structure and ground state.", "The gap in r²SCAN+rVV10 is typically 20 to 30% too narrow, by our tests."], "structure": {"cell": {"a": 4.374, "c": 30.867}, "sites": [["Sr", "4e", 0, 0, 0.199], ["Sr", "4e", 0, 0, 0.4015], ["Ca", "2a", 0, 0, 0], ["Se", "2b", 0, 0, 0.5], ["Se", "4e", 0, 0, 0.0972], ["Se", "4e", 0, 0, 0.3003]], "relaxed_in": "r²SCAN+rVV10", "starting_structure": "a calculated one from the Alexandria database"}, "values": {"filled_shells": {"Se 4p": {"electrons_per_atom": 5.5, "centre_eV": -1.25, "lower_mark_eV": -2.2, "upper_mark_eV": -0.6}}, "shares_within_0.3_eV_of_the_valence_band_top_percent": {"Se 4p": 93, "Sr 4d": 4, "Ca 3d": 1, "the rest": 1}, "shares_within_0.3_eV_of_the_conduction_band_bottom_percent": {"Sr 4d": 81, "Ca 3d": 14, "Se 4p": 2, "the rest": 3}, "shares_of_the_highest_filled_state_percent": {"Se 4p": 99, "the rest": 1}, "shares_of_the_lowest_empty_state_percent": {"Sr 4d": 86, "Ca 3d": 12, "the rest": 2}}, "ground_state": {"method": "r²SCAN+rVV10", "program": "our DFT code", "energy_above_hull_meV_per_atom": 13, "magnetic_order": "none"}, "run_times": {"this_property": ["Our DFT code, r²SCAN+rVV10 single point with density of states, 2 runs (10 atoms, 6×6×6 k-mesh, 13×13×13 k-mesh for the density of states): 29 to 44 s each on 16 vCPUs (AMD EPYC).", "Of these, the runs added for the analysis of the shells (methods run: r²SCAN+rVV10) used 12 vCPU-minutes.", "Of these, the runs added for the analysis of the band edges (methods run: r²SCAN+rVV10) used 7.7 vCPU-minutes.", "A calculation may also rest on runs that weren't added for it."]}}